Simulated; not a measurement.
{"formula": "YScZn17", "space_group": "R3m", "property": "Bader charges", "method": {"name": "r²SCAN, with Bader's analysis of the density", "program": "our DFT code", "known_error": "In our tests on over 100 crystals, our DFT code's and VASP's mean charges of an element differed by 0.01 e in the median, and by about 0.3 e at most, in perchlorates, where our DFT code's match a calculation with all the electrons."}, "notes": ["Sites are numbered by element in the order of the structure's list, and are given only where an element's atoms differ by 0.05 e or more.", "A Bader charge is not an oxidation state: in a salt it's usually smaller, and in an alloy it also counts how the atoms share the space.", "Our own script averages the atoms' charges, and gives any maximum of the density on a bond between two like atoms of a non-metal or metalloid to those atoms.", "Electrons between the atoms, as in an electride, count as an atom's unless the density has a maximum there."], "structure": {"cell": {"a": 8.794, "c": 12.912}, "sites": [["Y", "3a", 0, 0, 0], ["Sc", "3a", 0, 0, 0.3323], ["Zn", "3a", 0, 0, 0.5623], ["Zn", "3a", 0, 0, 0.762], ["Zn", "9b", 0.1644, 0.8356, 0.1503], ["Zn", "9b", 0.1684, 0.8316, 0.4993], ["Zn", "9b", 0.1737, 0.8263, 0.8456], ["Zn", "18c", 0.036, 0.3667, 0.3316]], "relaxed_in": "r²SCAN", "starting_structure": "a calculated one from the Alexandria database"}, "values": {"mean_charges_e": {"Y": 1.62, "Sc": 1.53, "Zn": -0.18}, "charges_of_unlike_sites_e": {"Zn1": -0.14, "Zn2": -0.13, "Zn3": -0.21, "Zn4": -0.15, "Zn5": -0.22, "Zn6": -0.19}, "mean_basin_volumes_Å3": {"Y": 16.2, "Sc": 13.0, "Zn": 15.2}}, "ground_state": {"method": "r²SCAN", "program": "our DFT code", "energy_above_hull_meV_per_atom": 2, "magnetic_order": "none"}, "run_times": {"this_property": ["Our DFT code, r²SCAN single point with Bader charges (19 atoms, 400 k-points): 34 s on 16 vCPUs (AMD EPYC)."]}}